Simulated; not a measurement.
{"material": "amorphous Si₃₃Ge₃₂S₃₅", "family": "infrared chalcogenide glasses", "design": {"base": "Ge", "second": "Si", "second_percent": 33, "third": "S", "third_percent": 35, "fourth": null, "fourth_percent": 0}, "nominal_atomic_percent": {"Ge": 32.0, "S": 35.0, "Si": 33.0}, "method": "One cell of this glass, which learned potentials quenched from the melt and DFT then relaxed. One cell's values scatter about the glass's. The melts were cooled under a load, which was chosen to bring six trial glasses near their measured densities. So fast a quench leaves more disorder than a real glass has, and the composition may really crystallise or unmix. VASP then calculated the cells in r²SCAN+rVV10 at one k-point, without spin. A cell counts as relaxed if no force is over 0.15 eV/Å. A learned potential proposes how the ions follow a strain or a field, and directions in which it slides are pinned. That can leave one cell's modulus a fifth too high. The moduli are Voigt's averages, an upper bound. Neighbours are counted within 0.4 Å of the sum of their covalent radii but not across four-membered rings, and their means are over the atoms. The mean bond length averages each kind of bond's median. The formation energy is from the elements' crystals and molecules, whose runs had their own cutoff and k-meshes, with no correction. The electrons' responses are plain r²SCAN's. The spectrum is of independent electrons on a finer mesh, with the empty bands raised by HSE06's shift. Tauc's line is fitted where α is 100,000 to 400,000 per cm. The index is at 1550 nm, from that spectrum alone. The index leaves out the defects' absorption, below the Tauc gap or under 0.25 eV in r²SCAN. A nearly gapless cell's index can be a fifth from the others'.", "check_against_measurements": {"summary": "Against measurements on chalcogenide films and glasses, this method's mean error, and its root-mean-square error in a change, were: density 3% low and 4% (32 cases, and 1 with no value); Young's modulus 14% low and 20% (32 cases); index 7% high and 11% (18 cases); dielectric constant κ 4% high and 24% (8 cases, and 2 with no value); Tauc gap 22% low and 29% (27 cases). Over amorphous materials of all sorts, they were 1% high and 2% for 50 bond lengths, and 1% high and 13% for 53 coordination numbers. Between like materials the Tauc gap did no better than predicting no change. There were too few cases to judge dielectric constant κ. No formation energy or thermal conductivity was compared.", "properties": {"density": {"bar": "met", "least_change_taken_as_resolved": "10%"}, "Young's modulus": {"bar": "missed, with an error in a change of 20%, against a bar of 13% and 44% for predicting no change", "least_change_taken_as_resolved": "22%"}, "refractive index": {"bar": "missed, with an error in a change of 11%, against a bar of 3.5% and 22% for predicting no change", "least_change_taken_as_resolved": "13%"}, "mean bond length": {"bar": "missed, with an error in a change of 2.7% among films, against a bar of 2% and 22% for predicting no change", "least_change_taken_as_resolved": "4%"}, "mean coordination number": {"bar": "missed, with an error in a change of 13% (15% among films), against a bar of 10% and 69% for predicting no change", "least_change_taken_as_resolved": "17%"}}, "failed": {"Tauc gap, between like materials": "an error in a change of 29%, against a bar of 9% and 24% for predicting no change"}}, "atoms_in_the_cell": {"Ge": 32, "S": 35, "Si": 33}, "density_g_per_cm3": 3.189, "youngs_modulus_gpa": 59.177, "mean_coordination": 3.32, "mean_bond_length_angstrom": 2.321, "formation_energy_ev_per_atom": -0.167, "bulk_modulus_gpa": 34.719, "shear_modulus_gpa": 24.334, "failures": [], "structure_from_the_learned_potential": {"cubic_cell_side_angstrom": 13.169, "positions_angstrom": {"Ge": [[0.983, 12.403, 1.058], [1.933, 10.274, 9.654], [10.27, 5.652, 4.216], [8.897, 11.974, 4.247], [12.58, 7.355, 0.947], [2.93, 10.972, 0.611], [11.96, 0.693, 3.523], [0.092, 10.146, 7.962], [8.264, 3.96, 7.917], [1.116, 6.727, 9.184], [7.698, 10.028, 3.304], [8.309, 0.056, 6.262], [10.759, 6.262, 7.965], [10.136, 4.618, 9.652], [9.501, 0.759, 2.862], [1.272, 3.099, 9.565], [2.549, 1.293, 8.362], [2.342, 9.422, 2.522], [1.419, 7.096, 2.447], [11.491, 11.637, 7.017], [9.352, 12.303, 8.278], [5.894, 0.182, 6.665], [9.523, 0.556, 10.258], [11.27, 2.573, 7.008], [9.02, 2.455, 6.092], [10.567, 7.527, 2.517], [6.955, 4.087, 2.953], [12.274, 8.008, 8.749], [1.587, 9.72, 12.109], [11.039, 10.834, 4.683], [12.292, 0.624, 6.033], [11.122, 10.794, 1.06]], "S": [[6.275, 10.437, 10.038], [10.485, 3.929, 2.654], [12.433, 5.678, 12.536], [7.3, 5.79, 6.947], [4.846, 3.995, 9.33], [11.348, 9.001, 10.915], [6.439, 7.34, 1.385], [4.322, 8.006, 7.431], [3.161, 6.769, 0.942], [7.859, 7.271, 10.087], [5.34, 2.293, 5.982], [3.42, 0.487, 3.44], [11.22, 8.627, 4.487], [8.626, 2.374, 12.92], [0.125, 13.008, 10.446], [0.274, 2.324, 2.96], [7.002, 12.534, 0.563], [2.804, 2.561, 0.786], [1.362, 9.436, 5.955], [5.369, 4.386, 12.891], [5.853, 2.199, 2.582], [7.567, 8.145, 4.559], [4.225, 7.592, 10.858], [6.165, 0.653, 8.889], [8.705, 5.585, 12.928], [8.46, 9.177, 7.504], [2.845, 4.466, 6.572], [5.555, 10.695, 3.121], [1.413, 1.087, 6.215], [12.444, 2.142, 12.639], [4.265, 12.958, 11.626], [8.333, 9.193, 12.753], [5.451, 5.325, 4.134], [2.28, 4.127, 11.274], [12.591, 5.51, 4.721]], "Si": [[9.261, 9.337, 1.521], [12.223, 4.786, 6.649], [5.915, 7.284, 3.472], [4.958, 2.49, 0.694], [12.576, 11.63, 2.88], [1.266, 10.823, 4.143], [4.094, 2.988, 7.561], [10.796, 2.369, 9.354], [7.558, 1.696, 11.101], [4.339, 9.023, 3.76], [3.034, 8.173, 9.167], [5.126, 12.234, 9.819], [12.49, 9.35, 12.787], [2.426, 12.676, 5.021], [1.856, 1.173, 2.113], [3.146, 12.095, 8.667], [3.663, 9.468, 6.017], [6.911, 5.316, 0.883], [2.54, 7.497, 12.238], [8.955, 2.967, 3.719], [3.96, 11.766, 6.522], [5.921, 0.779, 12.52], [9.562, 10.237, 11.334], [8.893, 0.409, 0.546], [12.692, 1.909, 10.538], [8.317, 10.414, 9.274], [8.508, 7.109, 8.051], [6.897, 3.604, 9.854], [12.587, 13.153, 12.498], [8.202, 5.297, 10.864], [1.09, 5.889, 11.419], [1.11, 4.761, 7.842], [10.353, 12.347, 12.322]]}}, "structure_relaxed_by_dft": {"cubic_cell_side_angstrom": 13.156, "positions_angstrom": {"Ge": [[0.976, 12.415, 1.054], [1.897, 10.306, 9.637], [10.234, 5.62, 4.196], [8.875, 11.935, 4.233], [12.604, 7.327, 0.967], [2.908, 10.992, 0.632], [11.959, 0.696, 3.548], [0.049, 10.153, 7.991], [8.225, 3.939, 7.894], [1.098, 6.733, 9.182], [7.703, 9.983, 3.304], [8.277, 0.053, 6.216], [10.704, 6.281, 7.936], [10.093, 4.625, 9.62], [9.492, 0.696, 2.834], [1.291, 3.12, 9.559], [2.558, 1.293, 8.363], [2.326, 9.423, 2.541], [1.469, 7.021, 2.454], [11.496, 11.654, 7.021], [9.337, 12.318, 8.252], [5.855, 0.175, 6.592], [9.53, 0.564, 10.247], [11.257, 2.592, 7.029], [9.004, 2.441, 6.086], [10.595, 7.476, 2.514], [6.966, 4.071, 2.949], [12.234, 8.006, 8.718], [1.592, 9.732, 12.111], [11.001, 10.776, 4.704], [12.282, 0.656, 6.041], [11.095, 10.822, 1.083]], "S": [[6.36, 10.486, 10.208], [10.446, 3.879, 2.611], [12.365, 5.673, 12.496], [7.239, 5.76, 6.915], [4.811, 3.956, 9.311], [11.397, 9.003, 10.892], [6.488, 7.34, 1.388], [4.313, 8.018, 7.463], [3.252, 6.858, 0.926], [7.801, 7.273, 10.042], [5.338, 2.318, 5.947], [3.411, 0.521, 3.457], [11.31, 8.593, 4.504], [8.638, 2.371, 12.906], [0.119, 13.028, 10.436], [0.275, 2.332, 2.985], [6.988, 12.495, 0.528], [2.802, 2.56, 0.784], [1.339, 9.448, 5.967], [5.369, 4.367, 12.89], [5.911, 2.144, 2.545], [7.582, 8.085, 4.555], [4.197, 7.584, 10.853], [6.208, 0.592, 8.816], [8.694, 5.564, 12.874], [8.376, 9.202, 7.476], [2.837, 4.474, 6.542], [5.556, 10.711, 3.257], [1.412, 1.11, 6.227], [12.438, 2.159, 12.656], [4.253, 12.938, 11.581], [8.434, 9.092, 12.727], [5.398, 5.318, 4.074], [2.304, 4.188, 11.259], [12.552, 5.467, 4.724]], "Si": [[9.304, 9.289, 1.539], [12.21, 4.8, 6.667], [5.913, 7.274, 3.465], [4.953, 2.467, 0.693], [12.554, 11.619, 2.895], [1.241, 10.839, 4.156], [4.076, 2.979, 7.523], [10.793, 2.394, 9.369], [7.563, 1.706, 11.1], [4.331, 9.005, 3.786], [3.014, 8.195, 9.175], [5.156, 12.205, 9.794], [12.496, 9.336, 12.82], [2.398, 12.683, 5.018], [1.855, 1.188, 2.127], [3.169, 12.078, 8.626], [3.633, 9.45, 6.03], [6.918, 5.304, 0.881], [2.521, 7.502, 12.231], [8.951, 2.905, 3.709], [3.95, 11.755, 6.478], [5.912, 0.775, 12.488], [9.601, 10.214, 11.312], [8.885, 0.381, 0.511], [12.689, 1.954, 10.555], [8.321, 10.41, 9.268], [8.438, 7.114, 8.004], [6.861, 3.573, 9.829], [12.55, 13.152, 12.478], [8.159, 5.308, 10.824], [1.053, 5.893, 11.433], [1.12, 4.771, 7.837], [10.35, 12.311, 12.313]]}}, "run_times": ["melt and quench on a learned NEP in LAMMPS, and an anneal on PET-MAD-S 1.6, 6 runs (100 atoms): 815 to 875 s each on 4 vCPUs (Intel Xeon).", "r²SCAN+rVV10 relaxation in VASP, 6 runs (100 atoms): 230 to 757 s each on 16 vCPUs (AMD EPYC, Intel Xeon).", "r²SCAN response to a field in VASP, 4 runs (100 atoms): 865 to 2,689 s each on 16 vCPUs (AMD EPYC, Intel Xeon).", "r²SCAN+rVV10 force constants in VASP, 4 runs (100 atoms): 304 to 633 s each on 16 vCPUs (AMD EPYC, Intel Xeon).", "r²SCAN+rVV10 elastic constants in VASP, 6 runs (100 atoms): 510 to 1,136 s each on 16 vCPUs (AMD EPYC, Intel Xeon).", "HSE06 levels in VASP, 4 runs (100 atoms): 85 to 141 s each on 16 vCPUs (AMD EPYC, Intel Xeon).", "r²SCAN optical spectrum in VASP, 4 runs (100 atoms): 322 to 593 s each on 16 vCPUs (AMD EPYC, Intel Xeon)."]}